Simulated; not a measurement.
{"series": "Core levels of the products of the adsorption of Cl2 on α-cristobalite SiO₂(101)", "what_changes": "how the surface is ended", "about": "These values are gathered from the members' own records, and the series may have further members that aren't given here. A pair of members is compared in the methods that have both. The methods disagree on it if two put it in opposite orders, each by more than any stated margin, and it's otherwise too close to tell if one is within that margin. Signs are counted likewise. A percentage is null where the mean size is within the margin. Agreement between methods doesn't show that they're right.", "quantities": [{"quantity": "Cl 2p3/2 binding energy from the clean face's vacuum level, in eV", "methods_and_checks": ["Plane-wave PAW DFT in VASP 6.6.1, as the difference of total energies with and without a core hole, corrected on a surface for the hole's periodic images. Each functional takes the same structure, which r²SCAN+rVV10 in our DFT code relaxed, mostly from a learned potential's proposal. Each element's binding energies are tied to one measured line, so the functionals' agreement on their size shows little, and it's their changes between members that test them. The runs have a frozen core, and on our test molecules r²SCAN's 2p shifts of Al, Si, P and S were on average 6 to 7% larger than all-electron PySCF's, by up to 0.6 eV, and some metals' were off by as large a share or more. A small shift whose initial- and final-state parts nearly cancel can be off by a larger one. A member with unlike atoms of an element gives the sort that its note names. Unless the quantity names an element, that atom can be of another element from one member to the next, as the one that binds comes first. Outside metals each face has its own zero, its vacuum level, so a change of binding energy between faces includes that of their potentials, and spectra wouldn't show it as it stands. Members can differ in their site and coverage, and their own records have the known errors."], "members": [{"member": "α-cristobalite SiO₂(101) with 4.9 Si–CH₃ per nm²", "note": "2p3/2 of Cl, bonded to Si of the surface; its sort is unchecked against measurements", "r²SCAN": 204.92, "HSE06": 204.9, "PBEsol": 204.86}, {"member": "α-cristobalite SiO₂(101) with 2.4 OSiMe₃ and 2.4 OH per nm²", "note": "2p3/2 of Cl, bonded to Si of the surface; its sort is unchecked against measurements", "r²SCAN": 204.41, "HSE06": 204.38, "PBEsol": 204.38}], "agreement": {"margin": 0.1, "all methods": {"on_each_member's_sign": {"agree": 2, "disagree": 0}, "on_each_pair's_order": {"agree": 1, "disagree": 0}}, "HSE06 against r²SCAN": {"on_each_member's_sign": {"agree": 2, "disagree": 0}, "on_each_pair's_order": {"agree": 1, "disagree": 0}, "mean_difference": -0.025, "mean_absolute_difference_as_percent_of_the_mean_size": 0.0, "mean_absolute_difference_in_changes_between_members_as_percent_of_their_mean_size": 2.0}, "PBEsol against r²SCAN": {"on_each_member's_sign": {"agree": 2, "disagree": 0}, "on_each_pair's_order": {"agree": 1, "disagree": 0}, "mean_difference": -0.045, "mean_absolute_difference_as_percent_of_the_mean_size": 0.0, "mean_absolute_difference_in_changes_between_members_as_percent_of_their_mean_size": 5.9}}}, {"quantity": "shift from free Cl2's Cl bonded to Cl, in eV", "methods_and_checks": ["Plane-wave PAW DFT in VASP 6.6.1, as the difference of total energies with and without a core hole, corrected on a surface for the hole's periodic images. Each functional takes the same structure, which r²SCAN+rVV10 in our DFT code relaxed, mostly from a learned potential's proposal. Each element's binding energies are tied to one measured line, so the functionals' agreement on their size shows little, and it's their changes between members that test them. The runs have a frozen core, and on our test molecules r²SCAN's 2p shifts of Al, Si, P and S were on average 6 to 7% larger than all-electron PySCF's, by up to 0.6 eV, and some metals' were off by as large a share or more. A small shift whose initial- and final-state parts nearly cancel can be off by a larger one. A member with unlike atoms of an element gives the sort that its note names. Unless the quantity names an element, that atom can be of another element from one member to the next, as the one that binds comes first. Outside metals each face has its own zero, its vacuum level, so a change of binding energy between faces includes that of their potentials, and spectra wouldn't show it as it stands. Members can differ in their site and coverage, and their own records have the known errors."], "members": [{"member": "α-cristobalite SiO₂(101) with 4.9 Si–CH₃ per nm²", "note": "2p3/2 of Cl, bonded to Si of the surface; counted from free Cl2's Cl bonded to Cl; its sort is unchecked against measurements", "r²SCAN": -3.0, "HSE06": -3.0, "PBEsol": -3.05}, {"member": "α-cristobalite SiO₂(101) with 2.4 OSiMe₃ and 2.4 OH per nm²", "note": "2p3/2 of Cl, bonded to Si of the surface; counted from free Cl2's Cl bonded to Cl; its sort is unchecked against measurements", "r²SCAN": -3.51, "HSE06": -3.52, "PBEsol": -3.53}], "agreement": {"margin": 0.1, "all methods": {"on_each_member's_sign": {"agree": 2, "disagree": 0}, "on_each_pair's_order": {"agree": 1, "disagree": 0}}, "HSE06 against r²SCAN": {"on_each_member's_sign": {"agree": 2, "disagree": 0}, "on_each_pair's_order": {"agree": 1, "disagree": 0}, "mean_difference": -0.005, "mean_absolute_difference_as_percent_of_the_mean_size": 0.2, "mean_absolute_difference_in_changes_between_members_as_percent_of_their_mean_size": 2.0}, "PBEsol against r²SCAN": {"on_each_member's_sign": {"agree": 2, "disagree": 0}, "on_each_pair's_order": {"agree": 1, "disagree": 0}, "mean_difference": -0.035, "mean_absolute_difference_as_percent_of_the_mean_size": 1.1, "mean_absolute_difference_in_changes_between_members_as_percent_of_their_mean_size": 5.9}}}, {"quantity": "shift from the substrate's own line, of a surface atom that the species has changed, in eV", "methods_and_checks": ["Plane-wave PAW DFT in VASP 6.6.1, as the difference of total energies with and without a core hole, corrected on a surface for the hole's periodic images. Each functional takes the same structure, which r²SCAN+rVV10 in our DFT code relaxed, mostly from a learned potential's proposal. Each element's binding energies are tied to one measured line, so the functionals' agreement on their size shows little, and it's their changes between members that test them. The runs have a frozen core, and on our test molecules r²SCAN's 2p shifts of Al, Si, P and S were on average 6 to 7% larger than all-electron PySCF's, by up to 0.6 eV, and some metals' were off by as large a share or more. A small shift whose initial- and final-state parts nearly cancel can be off by a larger one. A member with unlike atoms of an element gives the sort that its note names. Unless the quantity names an element, that atom can be of another element from one member to the next, as the one that binds comes first. Outside metals each face has its own zero, its vacuum level, so a change of binding energy between faces includes that of their potentials, and spectra wouldn't show it as it stands. Members can differ in their site and coverage, and their own records have the known errors."], "members": [{"member": "α-cristobalite SiO₂(101) with 4.9 Si–CH₃ per nm²", "note": "2p3/2 of surface Si bonded to 3 O, and to Cl of the species; its sort is unchecked against measurements", "r²SCAN": 0.5, "HSE06": 0.53, "PBEsol": 0.49}, {"member": "α-cristobalite SiO₂(101) with 2.4 OSiMe₃ and 2.4 OH per nm²", "note": "2p3/2 of surface Si bonded to O and 2 C, and to Cl of the species; its sort is unchecked against measurements", "r²SCAN": -1.26, "HSE06": -1.25, "PBEsol": -1.11}], "agreement": {"margin": 0.1, "all methods": {"on_each_member's_sign": {"agree": 2, "disagree": 0}, "on_each_pair's_order": {"agree": 1, "disagree": 0}}, "HSE06 against r²SCAN": {"on_each_member's_sign": {"agree": 2, "disagree": 0}, "on_each_pair's_order": {"agree": 1, "disagree": 0}, "mean_difference": 0.02, "mean_absolute_difference_as_percent_of_the_mean_size": 2.3, "mean_absolute_difference_in_changes_between_members_as_percent_of_their_mean_size": 1.1}, "PBEsol against r²SCAN": {"on_each_member's_sign": {"agree": 2, "disagree": 0}, "on_each_pair's_order": {"agree": 1, "disagree": 0}, "mean_difference": 0.07, "mean_absolute_difference_as_percent_of_the_mean_size": 9.1, "mean_absolute_difference_in_changes_between_members_as_percent_of_their_mean_size": 9.1}}}]}